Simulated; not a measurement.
{"formula": "Zr2AsS2", "space_group": "R-3m", "property": "one free layer's structure and bands, and the energy to peel it off the crystal", "method": {"name": "r²SCAN+rVV10", "program": "dft", "known_error": "In our tests its exfoliation energies lay within the wide scatter of measurements for three crystals and 35% under the one measurement for a fourth, and of gapless layers only graphene has been compared, whose work function it put 0.3 eV too low."}, "notes": ["The layer's values leave out spin–orbit coupling.", "The shortest contact between the crystal's layers is S–S.", "The layer was relaxed with about 14 Å of vacuum between its images, keeping its symmetry, and wasn't tested for distortions or unstable vibrations. Its cell is converged to about 0.3% by its stress, with any steps made between relaxations in fixed cells.", "The space group and the ground state are the bulk crystal's, as are the sizes of the errors in the later notes, though their warnings about the method hold for the layer too."], "structure": {"free_layer": {"layer_group_in_its_standard_setting": "p-3m1", "cell": {"a": 3.733, "b": 3.733, "gamma": 120.0}, "columns": ["element", "x", "y", "height_Å"], "atoms": [["Zr", 0.6667, 0.3333, -1.654], ["Zr", 0.3333, 0.6667, 1.654], ["As", 0.0, 0.0, 0.0], ["S", 0.3333, 0.6667, -3.052], ["S", 0.6667, 0.3333, 3.052]], "relaxed_in": "r²SCAN+rVV10"}, "bulk_crystal": {"cell": {"a": 3.733, "c": 27.132}, "sites": [["Zr", "6c", 0, 0, 0.3942], ["As", "3a", 0, 0, 0], ["S", "6c", 0, 0, 0.2208]], "relaxed_in": "r²SCAN+rVV10", "starting_structure": "a calculated one from the Alexandria database"}}, "values": {"exfoliation_energy_meV_per_Å2": 20.2, "exfoliation_energy_meV_per_atom": 49, "layer_band_gap_eV": 0.0, "layer_states_at_fermi_level_per_eV_per_atom": 0.41, "layer_work_function_eV": 5.33, "layer_magnetic_order": "none", "layer_thickness_between_outermost_nuclei_Å": 6.1, "layer_strain_when_freed_percent": 0.0, "layer_spacing_in_the_crystal_Å": 9.04, "shortest_contact_between_layers_Å": 3.65}, "ground_state": {"method": "r²SCAN+rVV10", "program": "dft", "energy_above_hull_meV_per_atom": 78, "magnetic_order": "none"}, "run_times": {"this_property": ["r²SCAN+rVV10 single point, 7 runs (5 atoms): from 7 s (225 k-points, cell with vacuum) to 59 s (1,800 k-points) on 4 vCPUs (Intel Xeon), summing to 2.9 min.", "r²SCAN+rVV10 single point (5 atoms, 1,800 k-points): 17 s on 16 vCPUs (AMD EPYC).", "r²SCAN+rVV10 relaxation in a fixed cell, 2 runs (5 atoms, 225 k-points, cell with vacuum): 5 s (4 steps) and 9 s (3 steps) on 16 vCPUs.", "r²SCAN+rVV10 single point with band energies (5 atoms, 225 k-points, bands at 115 k-points, cell with vacuum): 6 s on 16 vCPUs (AMD EPYC).", "Together these used 22 vCPU-minutes."]}}